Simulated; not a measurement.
{"material": "PtSSe (Se–Pt–S from the bottom) on PtSSe (S–Pt–Se from the bottom), parallel", "series": ["One layer on PtSSe (S–Pt–Se from the bottom), parallel, on a common lattice: the upper layer changes", "PtSSe (Se–Pt–S from the bottom) on one layer, parallel, on a common lattice: the lower layer changes", "Bilayers of one compound, octahedral (T), with a centre of inversion: the compound changes"], "method": "Plane-wave PAW DFT in VASP, with static nuclei and a dipole correction, for a free-standing stack. It's relaxed in r²SCAN+rVV10 at 400 eV and 12×12 k-points, and again in each of rev-vdW-DF2, optB86b-vdW and LDA, on that method's own lattice. The lattice is the lone layer's. HSE06-D3(BJ) gives single points on the r²SCAN+rVV10 structures, at 350 eV and 9×9 k-points. Levels are generalised Kohn–Sham ones, on the mesh and the lines of symmetry, or for HSE06 on its mesh and at the main method's edges and valleys. Spin–orbit coupling is left out unless it's named, and starts with spin were tried in r²SCAN+rVV10. Each layer's type of structure is assumed, and it may never have been made in that form. The whole upper layer is shifted along the cell's long diagonal, and at each shift only its mean place in the plane is held. Each stacking keeps its symmetry, which in the hollows is threefold. Barriers and stresses are read from a Fourier series through those energies and slopes. Real bilayers switch by moving their walls, so the barrier gives no coercive field. The FFT grids are set by hand, so that compared runs share them, and VASP warns wherever one is under its accurate size.", "definitions": "In the eclipsed stacking the facing anions lie over each other, and the hollow ones are a third and two thirds of the cell's long diagonal from it. A stacking's letters are its planes' sites from the bottom, with capitals for the anions and a space between layers. Two layers are parallel if the sites run the same way from the first plane of each to its second. The binding energy is against the layers alone on the same lattice, per area of one interface, and a spacing is between the facing planes of atoms.", "known_errors": ["Against measurements, r²SCAN+rVV10's mean absolute error, as a share of their mean, is 16% for the steps of BN's and four dichalcogenides' parallel stacks of 2 to 6 layers (chiefly Wang et al., arXiv:2108.07659, and Cao et al., arXiv:2407.20303; 14 values, mostly too low; 18% in changes between like cases, with 13 of 16 the right way; mark met); 2.8% for a BN bilayer's steps up to 1.7 GPa (arXiv:2609.30491; 5 values, mostly too high; 13% in changes between like cases, with 10 of 10 the right way; mark met); 6% for the splittings at K between the layers of WSe₂ (2 values; 36% in changes between like cases, with 1 of 1 the right way; mark met); 7% for bilayers' shear modes (10 values, mostly too low; 29% in changes between like cases, with 4 of 4 the right way; mark met); 6% for their breathing modes (7 values, mostly too low; 48% in changes between like cases, with 5 of 5 the right way; mark met); 51% for a shear wall's width in WS₂ (Weston et al., arXiv:1911.12664, who don't define it; 1 value, too high; mark missed); 0.3% for hexagonal layers' lattice constants, against their bulk crystals' (11 values, mostly too high; 2.2% in changes between like cases, with 53 of 53 the right way; mark met); 1.6% for the distances between layers' middles, against their bulk crystals' (13 values, mostly too high; 3.4% in changes between like cases, with 67 of 67 the right way; mark met). The marks are our own, and were set beforehand.", "Barriers and binding energies weren't checked against measurements. In an early sample of these bilayers, the bridge's energy differs from the RPA's by 6% (40 cases, and 30% at worst) in r²SCAN+rVV10, and by 77% (40 cases, mostly above, and 124% at worst) in HSE06-D3(BJ). Neither the RPA nor HSE06-D3(BJ) has its own spacings, on which that energy depends steeply.", "The LDA has no long-range dispersion. Its binding energies in an early sample of bilayers differ from r²SCAN+rVV10's by 34% (144 cases, mostly below, and 50% at worst).", "In an early sample, Quantum ESPRESSO differs from VASP by 7% (47 cases, mostly below, and at worst −9.9 against +1.9 mV) in the step, and 11% (56 cases, mostly below, and 18% at worst) in the bridge's energy. Each such percentage is the sum of the differences' sizes over the sum of the values'. A later case can differ by more than the sample's worst.", "A Janus layer's own step differs between the codes through Quantum ESPRESSO's potentials, which were made for PBE. In one MoSSe layer its step is 11% under VASP's with PseudoDojo's and 5% over with SG15's, while harder potentials move VASP's by under 2%.", "Band edges and gaps weren't checked against measurements. These methods' gaps, HSE06's included, are usually under a free layer's quasiparticle gap."], "layers_from_the_bottom": [{"layer": "PtSSe (S–Pt–Se from the bottom)", "structure": "octahedral (T)", "r²SCAN+rVV10": {"own_lattice_constant_A": 3.607, "strain_percent": 0.0, "size_of_its_own_step_V": 0.737}}, {"layer": "PtSSe (Se–Pt–S from the bottom)", "structure": "octahedral (T)", "r²SCAN+rVV10": {"own_lattice_constant_A": 3.607, "strain_percent": 0.0, "size_of_its_own_step_V": 0.737}}], "symmetry": "The pair has a centre of inversion at every shift, so no stacking has a dipole, and it isn't a sliding ferroelectric.", "lattice_constant_A": {"r²SCAN+rVV10": 3.607, "rev-vdW-DF2": 3.628, "optB86b-vdW": 3.625, "LDA": 3.596}, "binding_energy_in_the_lower_hollow_meV_per_A2": {"r²SCAN+rVV10": 18.2, "LDA": 15.12}, "stackings": {"first hollow": {"sites": "AbC AbC", "spacing_A": {"r²SCAN+rVV10": 3.08, "rev-vdW-DF2": 2.828, "optB86b-vdW": 2.843, "LDA": 2.524}, "upward_force_left_on_the_upper_layer_eV_per_A_per_cell": {"HSE06-D3(BJ)": -0.153}, "shear_mode_of_rigid_layers_per_cm": {"r²SCAN+rVV10": 16.0, "optB86b-vdW": 20.6, "LDA": 30.0}, "breathing_mode_of_rigid_layers_per_cm": {"r²SCAN+rVV10": 22.1, "rev-vdW-DF2": 22.7, "optB86b-vdW": 22.6, "LDA": 27.5}, "gap_eV": {"r²SCAN+rVV10": 1.239, "rev-vdW-DF2": 0.799, "rev-vdW-DF2 with spin–orbit coupling": 0.792, "optB86b-vdW": 0.834, "LDA": 0.55, "HSE06": 1.684}, "valence_and_conduction_edges_against_the_vacuum_above_eV": {"r²SCAN+rVV10": [-6.348, -5.11], "rev-vdW-DF2": [-6.097, -5.298], "rev-vdW-DF2 with spin–orbit coupling": [-6.061, -5.269], "optB86b-vdW": [-6.068, -5.233], "LDA": [-5.811, -5.261], "HSE06": [-6.586, -4.902]}, "their_places": {"r²SCAN+rVV10": ["0.25 of the way from Γ to K, with 50% and 50% on the layers from the bottom", "0.50 of the way from Γ to M, with 50% and 50% on the layers from the bottom"], "rev-vdW-DF2 with spin–orbit coupling": ["0.24 of the way from Γ to K, with 50% and 50% on the layers from the bottom", "0.52 of the way from Γ to M, with 50% and 50% on the layers from the bottom"], "HSE06": ["0.23 of the way from Γ to K, with 50% and 50% on the layers from the bottom", "0.50 of the way from Γ to M, with 50% and 50% on the layers from the bottom"]}}, "second hollow": {"sites": "AbC BcA", "energy_over_the_first_hollow_meV_per_cell": {"r²SCAN+rVV10": 0.45, "LDA": 38.29, "HSE06-D3(BJ)": 26.82}, "spacing_A": {"r²SCAN+rVV10": 3.211, "rev-vdW-DF2": 3.114, "optB86b-vdW": 3.114, "LDA": 3.007}, "upward_force_left_on_the_upper_layer_eV_per_A_per_cell": {"HSE06-D3(BJ)": -0.137}, "shear_mode_of_rigid_layers_per_cm": {"r²SCAN+rVV10": 13.5, "optB86b-vdW": 13.2, "LDA": 13.4}, "breathing_mode_of_rigid_layers_per_cm": {"r²SCAN+rVV10": 26.5, "rev-vdW-DF2": 27.2, "optB86b-vdW": 27.2, "LDA": 28.5}, "gap_eV": {"r²SCAN+rVV10": 1.33, "rev-vdW-DF2": 1.034, "rev-vdW-DF2 with spin–orbit coupling": 0.987, "optB86b-vdW": 1.053, "LDA": 0.908, "HSE06": 1.813}, "valence_and_conduction_edges_against_the_vacuum_above_eV": {"r²SCAN+rVV10": [-6.447, -5.117], "rev-vdW-DF2": [-6.299, -5.265], "rev-vdW-DF2 with spin–orbit coupling": [-6.243, -5.257], "optB86b-vdW": [-6.262, -5.209], "LDA": [-6.192, -5.284], "HSE06": [-6.692, -4.879]}, "their_places": {"r²SCAN+rVV10": ["0.25 of the way from Γ to K, with 50% and 50% on the layers from the bottom", "0.80 of the way from Γ to K, with 50% and 50% on the layers from the bottom"], "rev-vdW-DF2 with spin–orbit coupling": ["0.25 of the way from Γ to K, with 50% and 50% on the layers from the bottom", "0.79 of the way from Γ to K, with 50% and 50% on the layers from the bottom"], "HSE06": ["0.25 of the way from Γ to K, with 50% and 50% on the layers from the bottom", "0.80 of the way from Γ to K, with 50% and 50% on the layers from the bottom"]}}, "bridge": {"sites": "midway between the hollows", "energy_over_the_first_hollow_meV_per_cell": {"r²SCAN+rVV10": 16.57, "LDA": 49.91, "HSE06-D3(BJ)": 46.73}, "spacing_A": {"r²SCAN+rVV10": 3.279, "LDA": 3.02}, "upward_force_left_on_the_upper_layer_eV_per_A_per_cell": {"HSE06-D3(BJ)": -0.136}}, "eclipsed": {"sites": "AbC CaB", "energy_over_the_first_hollow_meV_per_cell": {"r²SCAN+rVV10": 76.58, "LDA": 108.83, "HSE06-D3(BJ)": 165.58}, "spacing_A": {"r²SCAN+rVV10": 3.844, "rev-vdW-DF2": 3.737, "optB86b-vdW": 3.734, "LDA": 3.685}, "upward_force_left_on_the_upper_layer_eV_per_A_per_cell": {"HSE06-D3(BJ)": -0.109}}}, "sliding_between_the_hollows": {"methods_agree_on_the_lower_hollow": "yes", "barrier_from_the_lower_hollow_meV_per_cell": {"r²SCAN+rVV10": 16.67, "LDA": 50.06}, "barrier_from_the_lower_hollow_meV_per_A2": {"r²SCAN+rVV10": 1.48, "LDA": 4.47}, "barrier_from_the_higher_hollow_meV_per_cell": {"r²SCAN+rVV10": 16.21, "LDA": 11.77}, "largest_shear_stress_out_of_the_lower_hollow_MPa": {"r²SCAN+rVV10": 389.0, "LDA": 1173.0}}, "r²SCAN+rVV10_along_the_long_diagonal": {"shift_from_the_eclipsed_stacking_A": [0.0, 1.041, 2.082, 2.603, 3.123, 3.644, 4.164, 5.206], "energy_meV_per_cell": [76.58, 50.02, 0.0, 10.5, 16.57, 9.0, 0.45, 48.24], "spacing_A": [3.844, 3.57, 3.08, 3.19, 3.279, 3.258, 3.211, 3.568]}, "r²SCAN+rVV10_structure_in_the_first_hollow": {"cell_A": [[3.1233, -1.8033, 0.0], [3.1233, 1.8033, 0.0], [0.0, 0.0, 23.0]], "fractional_positions": {"S": "0.0000 0.0000 0.3210; 0.6667 0.6667 0.6790", "Pt": "0.3333 0.3333 0.3745; 0.3333 0.3333 0.6255", "Se": "0.6667 0.6667 0.4330; 0.0000 0.0000 0.5670"}}, "run_times": ["r²SCAN+rVV10 relaxation in VASP, 6 runs (3 to 6 atoms): 78 to 430 s each on 8 vCPUs (AMD EPYC).", "r²SCAN+rVV10 relaxation in VASP, 6 runs (6 atoms): 181 to 1,614 s each on 16 vCPUs (AMD EPYC, Intel Xeon).", "r²SCAN+rVV10 single point and bands in VASP, 2 runs (6 atoms): 129 to 168 s each on 16 vCPUs (AMD EPYC, Intel Xeon).", "r²SCAN+rVV10 single points in VASP, 2 runs (6 atoms): 405 to 466 s each on 8 vCPUs (AMD EPYC).", "rev-vdW-DF2 relaxation in VASP, 10 runs (3 to 6 atoms): 50 to 379 s each on 8 vCPUs (AMD EPYC, Intel Xeon).", "rev-vdW-DF2 single point and bands in VASP, 2 runs (6 atoms): 88 to 97 s each on 8 vCPUs (AMD EPYC).", "rev-vdW-DF2 single point and bands with spin–orbit coupling in VASP, 2 runs (6 atoms): 204 to 246 s each on 16 vCPUs (AMD EPYC).", "rev-vdW-DF2 single points in VASP, 2 runs (6 atoms): 239 to 247 s each on 8 vCPUs (AMD EPYC).", "optB86b-vdW relaxation in VASP, 10 runs (3 to 6 atoms): 41 to 291 s each on 8 vCPUs (AMD EPYC, Intel Xeon).", "optB86b-vdW single point and bands in VASP, 2 runs (6 atoms): 95 to 100 s each on 8 vCPUs (AMD EPYC).", "optB86b-vdW single points in VASP, 2 runs (6 atoms): 207 to 294 s each on 8 vCPUs (AMD EPYC).", "LDA relaxation in VASP, 10 runs (3 to 6 atoms): 28 to 1,512 s each on 8 vCPUs (AMD EPYC, Intel Xeon).", "LDA single point and bands in VASP, 2 runs (6 atoms): 69 to 77 s each on 8 vCPUs (AMD EPYC).", "LDA single points in VASP, 2 runs (6 atoms): 168 to 173 s each on 8 vCPUs (AMD EPYC, Intel Xeon).", "HSE06-D3(BJ) single point in VASP, 4 runs (6 atoms): 350 to 1,080 s each on 32 vCPUs (AMD EPYC, Intel Xeon).", "r²SCAN+rVV10 single points with spin in VASP, 2 runs (6 atoms): 419 to 462 s each on 8 vCPUs (AMD EPYC).", "r²SCAN+rVV10 single points of the layers, together and alone, in VASP, 2 runs (6 atoms): 181 to 218 s each on 8 vCPUs (AMD EPYC)."]}